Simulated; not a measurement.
{"formula": "C16H11N5S2", "space_group": "P-1", "property": "relaxed structure and formation energy", "method": {"name": "r²SCAN+rVV10", "program": "dft", "known_error": "On molecular and organic crystals with hydrogen in our tests, none with a Hubbard U, it put 14 formation energies 0.1 eV per atom below their measured enthalpies, and made volumes 5% too small, on average. Its competing phases and elements may have used any of our builds. Put on one zero, their energies agreed within 0.13 meV per atom in nine of ten, but about one magnetic run in fifty ended in another state."}, "notes": ["The hull is built from a list of measured and predicted phases of these elements, in the same method. Most of those were relaxed by a learned potential and then loosely by DFT, which in a few left the potential's cell as it was.", "The formation energy leaves out zero-point energy, which matters with so much hydrogen, and in our tests those of compounds rich in N–H bonds lay 0.06 to 0.19 eV per atom below their measured enthalpies.", "The cohesive energy is relative to free atoms, and not to free molecules.", "An organic compound can lie far above the hull and still keep, since its bonds change only over high barriers.", "The groups are judged by their atoms' distances, and leave out bonds to metals.", "A label such as C1 counts that element's sites, in the structure's order.", "The formation energy is relative to graphite, H₂ molecules, N₂ molecules and orthorhombic S₈.", "Our list of phases has no other structure of this formula, so none was compared.", "In a crystal of molecules, the gap in r²SCAN+rVV10 was typically 35 to 45% narrower than by G₀W₀ in our tests."], "values": {"formation_energy_eV_per_atom": 0.077, "energy_above_hull_meV_per_atom": 253, "cohesive_energy_eV_per_atom": 5.19, "band_gap_eV": 2.06, "gap_is_direct": true, "least_direct_gap_eV": 2.06, "density_g_per_cm3": 1.58, "volume_Å3_per_atom": 10.45, "magnetic_order": "none", "covalent_groups_of_non_metals_per_formula_unit": {"C16H11N5S2": 1}, "dimensions_of_bonding": 0, "is_polar": false, "nearest_neighbours_Å": {"H–N": 1.03, "C–H": 1.08, "N–N": 1.27, "C–N": 1.32, "C–C": 1.36, "C–S": 1.7}, "neighbours": {"C1": "2 N at 1.32 and 1.35 Å and 1 C at 1.47 Å", "C2": "2 N at 1.32 and 1.35 Å (129° apart) and 1 S at 1.75 Å", "C3": "1 H at 1.08 Å, 1 C at 1.36 Å and 1 S at 1.71 Å (C–C–S 110°)", "C4, C6, C10, C11, C13, C14, C15 and C16": "1 H at 1.08 to 1.09 Å and 2 C at 1.38 to 1.40 Å (C–C–C 118 to 122°)", "C5": "3 C (1 at 1.39, 1 at 1.41 and 1 at 1.47 Å)", "C7": "1 H at 1.08 Å, 1 N at 1.36 Å and 1 C at 1.36 Å (N–C–C 116°)", "C8": "2 C at 1.41 Å (121° apart) and 1 S at 1.70 Å", "C9 and C12": "2 C at 1.39 to 1.41 Å and 1 N at 1.38 to 1.41 Å", "H1, H2, H3, H5, H6, H7, H8, H9, H10 and H11": "1 C at 1.08 to 1.09 Å", "H4": "1 N at 1.03 Å, facing 1 N at 1.87 Å (N–H···N 136°)", "N1 and N3": "2 C at 1.32 to 1.36 Å (111 to 123° apart)", "N2": "1 H at 1.03 Å and 2 C at 1.35 and 1.41 Å (C–N–C 129°)", "N4": "1 N at 1.27 Å and 1 S at 1.71 Å (N–N–S 113°)", "N5": "1 N at 1.27 Å and 1 C at 1.38 Å (N–N–C 114°)", "S1": "2 C at 1.71 and 1.75 Å (90° apart)", "S2": "1 C at 1.70 Å and 1 N at 1.71 Å (C–S–N 92°)"}, "lowest_mixture_of_other_formulas": [{"formula": "C", "share_of_atoms": 0.426}, {"formula": "(NH4)2S", "space_group": "Fm-3m", "share_of_atoms": 0.243, "formation_energy_eV_per_atom": -0.377, "structure_is_from": "OQMD"}, {"formula": "C3H6N6", "space_group": "P2_1/c", "share_of_atoms": 0.221, "formation_energy_eV_per_atom": -0.23}, {"formula": "(NH4)2S5", "space_group": "P2_1/c", "share_of_atoms": 0.11, "formation_energy_eV_per_atom": -0.3, "structure_is_from": "the Materials Project"}], "energy_above_that_mixture_meV_per_atom": 253}, "structure": {"cell": {"a": 8.628, "b": 8.414, "c": 10.325, "alpha": 78.76, "beta": 75.09, "gamma": 86.39}, "sites": [["C", "2i", -0.0055, 0.2078, 0.0656], ["C", "2i", 0.0155, 0.2616, 0.8307], ["C", "2i", 0.091, 0.3076, 0.5816], ["C", "2i", 0.0973, 0.8513, 0.6759], ["C", "2i", 0.1071, 0.7636, 0.8027], ["C", "2i", 0.1953, 0.8151, 0.554], ["C", "2i", 0.1987, 0.2214, 0.645], ["C", "2i", 0.2264, 0.6418, 0.8033], ["C", "2i", 0.2429, 0.1069, 0.1396], ["C", "2i", 0.2561, 0.2247, 0.2143], ["C", "2i", 0.3047, 0.6876, 0.554], ["C", "2i", 0.3204, 0.6015, 0.6805], ["C", "2i", 0.3451, 0.9717, 0.1404], ["C", "2i", 0.3689, 0.2053, 0.2907], ["C", "2i", 0.4598, 0.9549, 0.2153], ["C", "2i", 0.4719, 0.0712, 0.291], ["H", "2i", 0.0123, 0.9511, 0.671], ["H", "2i", 0.0987, 0.3397, 0.4739], ["H", "2i", 0.1847, 0.8884, 0.4579], ["H", "2i", 0.1848, 0.1055, 0.9573], ["H", "2i", 0.1798, 0.3317, 0.2115], ["H", "2i", 0.3122, 0.1747, 0.5923], ["H", "2i", 0.3355, 0.8808, 0.0813], ["H", "2i", 0.3792, 0.655, 0.4608], ["H", "2i", 0.3784, 0.2983, 0.3475], ["H", "2i", 0.4382, 0.9409, 0.651], ["H", "2i", 0.5388, 0.8497, 0.2139], ["N", "2i", 0.065, 0.7338, 0.0395], ["N", "2i", 0.1356, 0.1251, 0.0546], ["N", "2i", 0.1561, 0.1938, 0.784], ["N", "2i", 0.4294, 0.4269, 0.8238], ["N", "2i", 0.4306, 0.4788, 0.6992], ["S", "2i", 0.0731, 0.6414, 0.2993], ["S", "2i", 0.291, 0.5242, 0.9337]], "relaxed_in": "r²SCAN+rVV10", "before_relaxation": {"source": "a measured one from the Crystallography Open Database", "space_group": "P-1", "cell": {"a": 8.654, "b": 8.862, "c": 10.474, "alpha": 81.71, "beta": 74.13, "gamma": 84.72}, "sites": [["C", "2i", 0.0012, 0.2098, 0.0513], ["C", "2i", 0.0207, 0.2649, 0.8218], ["C", "2i", 0.0921, 0.3096, 0.5796], ["C", "2i", 0.0915, 0.8503, 0.6947], ["C", "2i", 0.1019, 0.765, 0.8138], ["C", "2i", 0.1907, 0.8159, 0.571], ["C", "2i", 0.1993, 0.2239, 0.6332], ["C", "2i", 0.2237, 0.6461, 0.8052], ["C", "2i", 0.2478, 0.1054, 0.1215], ["C", "2i", 0.2704, 0.2209, 0.1893], ["C", "2i", 0.302, 0.6951, 0.5622], ["C", "2i", 0.3189, 0.6104, 0.6811], ["C", "2i", 0.333, 0.9662, 0.1314], ["C", "2i", 0.3769, 0.196, 0.2683], ["C", "2i", 0.4412, 0.9436, 0.2093], ["C", "2i", 0.4625, 0.0588, 0.2773], ["H", "2i", 0.0166, 0.9328, 0.6967], ["H", "2i", 0.1037, 0.336, 0.4884], ["H", "2i", 0.1806, 0.8766, 0.4932], ["H", "2i", 0.191, 0.116, 0.95], ["H", "2i", 0.2141, 0.3149, 0.1819], ["H", "2i", 0.2956, 0.1853, 0.5806], ["H", "2i", 0.3177, 0.8883, 0.0861], ["H", "2i", 0.3643, 0.6703, 0.4797], ["H", "2i", 0.3905, 0.2727, 0.3155], ["H", "2i", 0.4646, 0.9567, 0.6706], ["H", "2i", 0.4995, 0.8506, 0.2158], ["N", "2i", 0.0611, 0.7306, 0.0469], ["N", "2i", 0.1435, 0.1292, 0.0347], ["N", "2i", 0.1592, 0.196, 0.7705], ["N", "2i", 0.4292, 0.4366, 0.811], ["N", "2i", 0.4323, 0.4898, 0.6904], ["S", "2i", 0.0694, 0.6365, 0.2974], ["S", "2i", 0.2877, 0.5282, 0.9264]]}}, "measured": ["Measured at 294 K: a = 8.654 Å, b = 8.862 Å, c = 10.474 Å, α = 81.71°, β = 74.13° and γ = 84.72° (Acta Crystallographica E, 2005; COD 2207331). The relaxed volume is 7.0% smaller. In the measured cell, the relaxed fractional coordinates put every atom but H within 0.27 Å of its measured place, and every H within 0.42 Å. A measured place of H is often rough, above all where it was found with X-rays, which hardly see H and put it too near the atom that it is bonded to."], "notes_on_the_results": {"notes": ["DFT reaches this structure both by itself and after a learned potential has taken the relaxation's first steps. No distortion of lower symmetry was looked for, except any that an order of spins or orbitals brings, so the crystal may be unstable against one.", "Its volume ends 7% smaller than in the measured structure from which it began. The calculation leaves out thermal and zero-point expansion.", "The strongest bonds, judged by their lengths, form separate C₁₆H₁₁N₅S₂ groups, and the shortest contact between those is H–H at 2.24 Å. Between atoms other than H it is C–C at 3.22 Å.", "No moments survive from a start with parallel spins.", "The band gap is direct, at the zone-boundary point k = (0.5, 0.5, 0.5). The valence bands are as high at the zone-boundary point k = (0.5, 0.5, 0), to within 0.01 eV. Here k is in the reciprocal axes of the conventional cell."]}, "run_times": {"relaxation_and_ground_state": ["The learned potential PET-MAD, first guess at the structure, which DFT may not use (68 atoms): 47 s on 4 vCPUs (Intel Xeon).", "r²SCAN+rVV10 single point, 2 runs (68 atoms, 18 k-points, spin-polarised): 17 to 19 s each on 16 vCPUs (AMD EPYC).", "r²SCAN+rVV10 relaxation, 5 runs (68 atoms): from 8 s (12 k-points, 2 steps) to 1.7 min (12 k-points, 15 steps) on 16 vCPUs, summing to 4.0 min.", "r²SCAN+rVV10 single point with band energies, 2 runs (68 atoms, 18 k-points): 23 s (bands at 68 k-points) and 33 s (bands at 96 k-points) on 16 vCPUs (AMD EPYC).", "Together these used 91 vCPU-minutes."]}}